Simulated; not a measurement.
{"material": "amorphous Si₆₇P₂₃Al₁₀ oxide", "nominal_atomic_percent": {"Al": 3.26, "O": 67.37, "P": 7.5, "Si": 21.86}, "how_its_cells_were_made": "The learned potential PET-MAD-S 1.6 cooled 6 melts of about 100 atoms (starting temperature 4200 to 4400 K) at 92 to 97 K/ps, with its pressure corrected to DFT's, to 45% of their starting temperature, and then to 300 K in a few ps. VASP, in r²SCAN+rVV10 without spin, then relaxed each glass's atoms and volume at 0 K. Springs kept the hot anions from pairing. So fast a quench leaves more disorder than a real glass has, and the composition may really crystallise or unmix.", "cell": "Number 3 of 6. One cell's values scatter about the glass's.", "atoms_in_the_cell": {"Al": 3, "O": 66, "P": 7, "Si": 22}, "structure": {"method": "A learned potential's quench, last relaxed in r²SCAN+rVV10 by our DFT code.", "cubic_cell_side_angstrom": 11.505, "positions_angstrom": {"Al": [[9.17, 4.78, 6.55], [10.3, 9.36, 10.25], [2.92, 9.33, 8.49]], "O": [[6.33, 2.38, 6.93], [10.75, 9.05, 6.11], [8.7, 1.11, 11.35], [1.44, 1.22, 3.46], [2.4, 3.37, 9.81], [1.3, 9.37, 7.65], [11.45, 11.19, 4.83], [0.7, 1.9, 8.02], [3.8, 10.45, 7.45], [10.64, 5.63, 9.67], [1.98, 10.17, 3.29], [0.08, 8.11, 10.35], [7.96, 9.41, 2.44], [11.28, 7.41, 7.86], [2.44, 2.27, 1.32], [3.56, 7.73, 8.66], [3.57, 9.13, 5.42], [0.32, 3.38, 2.49], [8.99, 8.05, 9.81], [10.36, 5.43, 5.44], [5.89, 6.42, 7.16], [7.05, 1.89, 9.44], [9.3, 9.81, 0.16], [7.49, 7.9, 0.32], [4.65, 1.53, 2.44], [9.57, 1.44, 8.85], [8.89, 10.45, 4.55], [4.68, 2.82, 8.95], [11.12, 11.02, 10.61], [7.85, 4.1, 5.64], [9.64, 4.86, 3.13], [6.34, 2.38, 4.3], [9.01, 0.17, 2.37], [1.62, 10.84, 0.61], [4.46, 3.02, 0.03], [9.91, 7.7, 1.51], [0.09, 1.17, 1.05], [5.18, 4.36, 5.64], [4.04, 5.29, 9.95], [10.82, 9.17, 3.42], [3.05, 10.03, 10.07], [10.09, 3.55, 7.35], [1.5, 1.11, 10.46], [4.12, 6.74, 5.23], [8.51, 5.86, 11.06], [6.78, 11.38, 3.47], [9.43, 2.67, 1.87], [8.88, 3.53, 10.34], [3.47, 9.37, 1.19], [2.44, 11.34, 5.58], [3.26, 7.88, 3.32], [1.61, 6.12, 9.27], [6.68, 4.38, 8.65], [11.34, 6.58, 3.46], [8.94, 7.1, 4.13], [10.43, 9.74, 8.46], [7.04, 1.76, 1.78], [5.66, 8.46, 4.07], [1.12, 8.17, 1.83], [6.82, 6.87, 9.56], [8.49, 5.96, 7.65], [10.56, 4.68, 0.62], [4.01, 0.36, 0.24], [11.3, 3.1, 9.83], [3.46, 5.42, 7.41], [4.94, 11.34, 5.31]], "P": [[3.82, 10.65, 5.94], [0.62, 0.25, 11.4], [4.31, 8.08, 4.48], [8.13, 10.72, 3.22], [9.97, 6.05, 4.11], [7.99, 7.2, 10.51], [11.34, 8.94, 7.57]], "Si": [[3.96, 3.67, 10.11], [6.46, 3.34, 5.61], [9.76, 4.83, 10.73], [3.18, 6.19, 8.84], [3.16, 10.49, 0.05], [1.22, 2.4, 9.5], [8.7, 8.72, 1.12], [1.09, 2.02, 2.13], [6.21, 2.85, 8.46], [8.56, 1.98, 9.99], [11.18, 7.89, 2.5], [10.47, 9.92, 4.77], [0.17, 6.83, 9.39], [4.67, 5.7, 6.37], [10.69, 2.52, 8.35], [10.38, 3.94, 2.03], [7.01, 5.9, 8.19], [6.13, 1.41, 3.08], [3.95, 1.8, 0.99], [8.56, 1.45, 1.4], [1.47, 11.34, 4.28], [2.45, 8.93, 2.37]]}}, "density": {"method": "The volume that VASP's r²SCAN+rVV10 gave after the learned potential's quench.", "known_error": "It was 4% from the measured density (root mean square) in 45 oxide glasses and dense films.", "caution": "Some of these results are doubtful; see the notes after them.", "g_per_cm3": 2.15, "notes_on_the_results": {"caution": ["In this cell, 10% of the volume lies over 2.2 Å from any atom, where another cell of this glass has 2%. Such holes can put the density, the conductivity and the dielectric constants far under a dense film's."]}}, "thermal_conductivity": {"method": "Calculated by the harmonic theory of Allen and Feldman, in r²SCAN+rVV10 without spin, by our plane-wave PAW DFT code. That relaxed the cell's atoms again at its volume, to 0.003 eV/Å, and found its force constants by perturbation theory, at 500 eV and Γ. They were interpolated to 4×4×4 wavevectors, with the long-ranged forces of the Born charges. A mode's diffusivity sums its couplings to the others by the heat flux, and we gave that sum's delta function a Gaussian's standard deviation of 1.6 meV, which is four spacings of the lower half of the modes. The modes have Bose–Einstein statistics, and the structure is frozen at every temperature. Anharmonicity, the long free paths of sound waves, any electrons' heat and a film's interfaces are left out.", "known_error": "It usually reads low, and it failed its check on films. For about 55 bulk oxide glasses at room temperature, it gave a median 0.8 of the measured value, and 0.65 to 1.1 for eight in ten. About a quarter of those were measured as diffusivities, which we multiplied by our own heat capacities. For 19 oxide and nitride films the median was 0.8 too, but that range was 0.5 to 1.6, and it predicted the changes between one laboratory's films no better than assuming none. In–Zn and In–Ga–Zn oxides read 0.45 to 0.75, and no oxide of Hf or Zr could be checked. Other temperatures are nearly unchecked, and the cold values can be much lower still, as Si₃N₄'s was at 100 K.", "at_300_k_w_per_m_k": 0.752, "along_x_y_and_z_at_300_k_w_per_m_k": [0.702, 0.677, 0.875], "by_temperature_w_per_m_k": {"100 K": 0.372, "150 K": 0.518, "200 K": 0.621, "250 K": 0.695, "300 K": 0.752, "400 K": 0.83, "500 K": 0.88, "600 K": 0.912}}, "dielectric_response": {"method": "Perturbation theory in r²SCAN+rVV10 by our DFT code, on a shifted 2×2×2 mesh, with the ions' part from the harmonic modes at Γ. One soft mode can dominate that part in a cell.", "known_error": "These weren't themselves checked against measurements. In 356 oxide cells both constants were a median 2% above those of a method in VASP, whose static constant erred by about 25% against measured oxides. That one was 1.6 to 1.8 times too high for five of nine films with much La or Zr, and only 0.4 to 0.6 of the four highest measured constants, those of Nb₂O₅, SrTa₂O₆, LaLuO₃ and a bismuth borate.", "electronic_dielectric_constant": 2.09, "static_dielectric_constant": 3.77, "mean_born_charges_e": {"Al": 2.79, "O": -1.54, "P": 3.38, "Si": 3.16}}, "run_times": ["r²SCAN+rVV10 relaxation, perturbation theory with a field and Allen–Feldman sums in our DFT code (98 atoms): 416 s on 16 vCPUs (AMD EPYC)."]}